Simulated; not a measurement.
{"formula": "KCuTiTeSe2", "space_group": "Cmcm", "property": "relaxed structure and formation energy", "method": {"name": "r²SCAN+rVV10", "program": "dft", "known_error": "On compounds with a large volume per atom in our tests, it missed measured formation enthalpies by 0.06 eV per atom and volumes by 1.7% on average. Its competing phases and elements may have used any of our builds. Put on one zero, their energies agreed within 0.13 meV per atom in nine of ten, but about one magnetic run in fifty ended in another state."}, "notes": ["A learned potential took the relaxation's first steps, and DFT finished it. No distortion of lower symmetry was looked for, except any that an order of spins or orbitals brings, so the crystal may be unstable against one.", "The values with spin–orbit coupling rest on a further run, with no atom moved and the spins started along c. All the others leave it out.", "The hull is built from a list of measured and predicted phases of these elements, in the same method. Most of those were relaxed by a learned potential and then loosely by DFT, which in a few left the potential's cell as it was.", "In our tests the cohesive energies of 22 transition metals missed by 0.4 eV per atom on average, and a compound carries its elements' errors in proportion.", "The states at the Fermi level are averaged over about 0.1 eV.", "Our list of phases has no other structure of this formula, so none was compared."], "caution": "Some of these results are doubtful; see the notes after them.", "values": {"formation_energy_eV_per_atom": -1.008, "energy_above_hull_meV_per_atom": 39, "cohesive_energy_eV_per_atom": 3.99, "band_gap_eV": 0.0, "states_at_fermi_level_per_eV_per_atom": 0.12, "unenhanced_sommerfeld_coefficient_mJ_per_K2_per_mol_of_atoms": 0.29, "density_g_per_cm3": 4.9, "volume_Å3_per_atom": 24.63, "magnetic_order": "antiferromagnetic", "kind_of_order_is_decided_in_this_method": false, "net_moment_μB_per_formula_unit": 0.0, "formation_energy_with_spin_orbit_eV_per_atom": -1.006, "band_gap_with_spin_orbit_eV": 0.0, "states_at_fermi_level_with_spin_orbit_per_eV_per_atom": 0.13, "dimensions_of_bonding": 3, "is_polar": false, "nearest_neighbours_Å": {"Cu–Se": 2.36, "Cu–Te": 2.55, "Ti–Se": 2.6, "K–Se": 3.28}, "neighbours": {"K": "6 Se (4 at 3.28 and 2 at 3.96 Å), 2 Te at 3.47 Å, 2 Cu at 3.55 Å and 2 K at 3.77 Å", "Cu": "2 Se at 2.36 Å and 2 Te at 2.55 Å [CuSe₂Te₂ tetrahedron, angles 95 to 117°]", "Ti": "4 Se at 2.60 Å and 2 Te at 2.85 Å [TiSe₄Te₂ octahedron, angles 85 to 95°]", "Te": "2 Cu at 2.55 Å (95° apart), 2 Ti at 2.85 Å and 2 K at 3.47 Å", "Se": "1 Cu at 2.36 Å, 2 Ti at 2.60 Å and 3 K (2 at 3.28 and 1 at 3.96 Å)"}, "shortest_distances_of_other_pairs_Å": {"Cu–Ti": 3.22, "Cu–Cu": 3.77, "Ti–Ti": 3.77}, "lowest_mixture_of_other_formulas": [{"formula": "K2Cu2TiSe4", "space_group": "P4_2/mcm", "share_of_atoms": 0.375, "formation_energy_eV_per_atom": -1.106, "structure_is_from": "our own calculations"}, {"formula": "K2Cu2TiTe4", "space_group": "C222", "share_of_atoms": 0.375, "formation_energy_eV_per_atom": -0.818, "structure_is_by_analogy": true}, {"formula": "TiSe2", "space_group": "P-3m1", "share_of_atoms": 0.25, "formation_energy_eV_per_atom": -1.304, "structure_is_from": "the Materials Project"}], "energy_above_that_mixture_meV_per_atom": 39}, "structure": {"cell": {"a": 3.767, "b": 15.276, "c": 10.274}, "sites": [["K", "4c", 0, 0.2285, 0.25], ["Cu", "4c", 0, 0.5314, 0.25], ["Ti", "4a", 0, 0, 0], ["Te", "4c", 0, 0.9192, 0.25], ["Se", "8f", 0, 0.3881, 0.5537]], "relaxed_in": "r²SCAN+rVV10", "before_relaxation": {"source": "a calculated one from the Open Quantum Materials Database", "space_group": "Cmcm", "cell": {"a": 3.764, "b": 15.689, "c": 10.299}, "sites": [["K", "4c", 0, 0.2288, 0.25], ["Cu", "4c", 0, 0.5334, 0.25], ["Ti", "4a", 0, 0, 0], ["Te", "4c", 0, 0.9209, 0.25], ["Se", "8f", 0, 0.3899, 0.5509]]}}, "notes_on_the_results": {"notes": ["Through its 2 Te and 2 Se, Cu shares edges with 4 Ti, and corners with 2 Cu (Cu–Te–Cu 95°). Through its 2 Te and 4 Se, Ti shares edges with 4 Cu and 2 Ti, and corners with 2 Ti (Ti–Te–Ti 129°). That count leaves out K.", "The formation energy is relative to bcc K, fcc Cu, ω-Ti (lower in r²SCAN+rVV10 than its usual form), trigonal Te and trigonal Se.", "The magnetic order is undecided, since the lowest states are too close to rank with confidence. DFT often gives a metal weak moments that the real one lacks, so this one's may not be real.", "It has no gap, as the valence and conduction bands overlap, by at least 0.29 eV.", "With spin–orbit coupling it has no gap, as the valence and conduction bands overlap by at least 0.23 eV. Without it there is none, as they overlap by at least 0.29 eV. The two overlaps come from different k-points, so a change in them needn't all be the coupling's."]}, "run_times": {"relaxation_and_ground_state": ["The learned potential PET-MAD, first guess at the structure, which DFT may not use (12 atoms): 10 s on 4 vCPUs (AMD EPYC).", "r²SCAN+rVV10 single point, 2 runs (12 atoms): 27 s (120 k-points, light settings) and 40 s (48 k-points, spin-polarised) on 4 vCPUs (Intel Xeon).", "r²SCAN+rVV10 single point, 15 runs (spin-polarised): from 12 s (12 atoms, 120 k-points, light settings) to 1.9 min (24 atoms, 160 k-points) on 16 vCPUs (Intel Xeon), summing to 12 min.", "r²SCAN+rVV10 relaxation (12 atoms, 120 k-points, spin-polarised, 6 steps): 14 s on 16 vCPUs (AMD EPYC).", "r²SCAN+rVV10 single point with band energies, 2 runs (12 atoms, 320 k-points, spin-polarised): 61 s (bands at 10 k-points) and 79 s (bands at 261 k-points) on 16 vCPUs (Intel Xeon).", "r²SCAN+rVV10 single point with density of states (12 atoms, 81 k-points, 648-point k-mesh for the density of states, spin-polarised): 35 s on 16 vCPUs (Intel Xeon).", "r²SCAN+rVV10+SOC single point with density of states (12 atoms, 81 k-points, 648-point k-mesh for the density of states): 2.1 min on 16 vCPUs (Intel Xeon).", "r²SCAN+rVV10+SOC single point with band energies (12 atoms, 81 k-points, bands at 12 k-points): 51 s on 16 vCPUs (Intel Xeon).", "Together these used 4.9 vCPU-hours."]}}